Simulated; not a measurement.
{"formula": "C15H9F3O2", "space_group": "P2_1", "property": "spin–orbit splittings at the band edges", "method": {"name": "r²SCAN with spin–orbit coupling", "program": "dft", "known_error": "In our tests on 11 semiconductors with no atom heavier than tellurium, r²SCAN's split-off energies were typically 5% under the measured ones (in Carrier and Wei, arXiv:cond-mat/0403409), while its gaps are usually too narrow, and its spin splittings have had only one test against measurement (Sakano et al., arXiv:1205.3005)."}, "notes": ["The bands, and so the gap, were made self-consistent with spin–orbit coupling, with no atom moved.", "Coordinates of k are in the reciprocal axes of the conventional cell.", "The remaining notes are on the crystal's structure and ground state.", "In a crystal of molecules, the gap in r²SCAN+rVV10 was typically 35 to 45% narrower than by G₀W₀ in our tests."], "structure": {"cell": {"a": 4.192, "b": 11.38, "c": 12.342, "beta": 93.86}, "sites": [["C", "2a", 0.0229, 0, 0.3449], ["C", "2a", 0.0172, 0.2385, 0.3993], ["C", "2a", 0.1607, 0.5809, 0.715], ["C", "2a", 0.1691, 0.6996, 0.6901], ["C", "2a", 0.1912, 0.104, 0.9997], ["C", "2a", 0.2075, 0.0402, 0.4348], ["C", "2a", 0.2068, 0.1594, 0.4626], ["C", "2a", 0.2548, 0.0546, 0.9011], ["C", "2a", 0.2563, 0.2226, 0.0152], ["C", "2a", 0.3853, 0.1222, 0.8201], ["C", "2a", 0.3806, 0.2927, 0.9366], ["C", "2a", 0.3874, 0.6237, 0.3716], ["C", "2a", 0.4085, 0.2073, 0.5537], ["C", "2a", 0.4189, 0.065, 0.7142], ["C", "2a", 0.4474, 0.2417, 0.8386], ["H", "2a", -0.0208, 0.408, 0.6773], ["H", "2a", 0.0174, 0.3306, 0.421], ["H", "2a", 0.0909, 0.0536, 0.0636], ["H", "2a", 0.2001, 0.963, 0.8843], ["H", "2a", 0.2821, 0.5536, 0.418], ["H", "2a", 0.3181, 0.7594, 0.7393], ["H", "2a", 0.3526, 0.9773, 0.4816], ["H", "2a", 0.4206, 0.3854, 0.9521], ["H", "2a", 0.4618, 0.7962, 0.2242], ["O", "2a", 0.2896, 0.9718, 0.6899], ["O", "2a", 0.4288, 0.3119, 0.5733], ["F", "2a", 0.1386, 0.6899, 0.3239], ["F", "2a", 0.1925, 0.2722, 0.1102], ["F", "2a", 0.3409, 0.5426, 0.8027]], "relaxed_in": "r²SCAN+rVV10", "starting_structure": "a measured one from the Crystallography Open Database"}, "values": {"r²SCAN_gap_without_the_coupling_eV": 3.24, "r²SCAN_gap_with_the_coupling_eV": 3.24, "valence_top_at": "zone-boundary point k = (0.5, 0, −0.5)", "conduction_bottom_at": "Γ", "valence_spin_splitting_meV": 0, "valence_spin_splitting_coefficient_α_eV_Å": "under 0.05", "conduction_spin_splitting_meV": 0, "conduction_spin_splitting_coefficient_α_eV_Å": "under 0.05"}, "ground_state": {"method": "r²SCAN+rVV10", "program": "dft", "energy_above_hull_meV_per_atom": 294, "magnetic_order": "none"}, "notes_on_the_results": {"notes": ["Without the coupling, neither edge is a threefold level that lies clear of the other bands, so no split-off energy is given.", "Spins at the valence edge: the band's two branches lie within 1 meV of each other. Near the zone-boundary point k = (0.5, 0, −0.5) they have no splitting that is linear in k, or one with a coefficient under 0.05 eV Å.", "Spins at the conduction edge: the band's two branches lie within 1 meV of each other. Near Γ they have no splitting that is linear in k, or one with a coefficient under 0.05 eV Å."]}, "run_times": {"this_property": ["r²SCAN single point, 2 runs (58 atoms): 10 s (20 k-points) and 17 s (84 k-points) on 16 vCPUs.", "r²SCAN single point with band energies, 2 runs (58 atoms, 20 k-points): 21 s (bands at 69 k-points) and 30 s (bands at 21 k-points) on 16 vCPUs.", "r²SCAN+SOC single point with band energies (58 atoms, 20 k-points, with a search for the band edges over many further k-points): 2.7 min on 16 vCPUs (Intel Xeon).", "Together these used 64 vCPU-minutes."]}}